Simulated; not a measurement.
{"formula": "C6H4Br2", "space_group": "P2_1/c", "property": "orbital make-up of the electronic states", "method": {"name": "r²SCAN+rVV10, with Löwdin's projections of the states", "program": "our DFT code", "known_error": "In our tests on 61 crystals, our DFT code and VASP agreed within 0.05 eV on a centre and 1 point on a share nine times in ten, but another choice of orbitals often changes a share by 10 to 60% of itself, and typically moves a centre by 0.1 eV, or by 0.3 for an early metal's d and 0.7 for a metal's p."}, "notes": ["Our DFT code projects the states on free atoms' orbitals, made orthogonal by Löwdin's method, and our own script averages over energy, so counts and shares are approximate.", "A shell's centre is the mean energy of the middle 80% of its filled states, over all its element's atoms, and its marks are the means around their 10% and 90% points. Its count includes its share of the bonds, so a formally empty shell has one too.", "Energies are from the valence-band top, and states are counted down to −12 eV, or −17 for C 2p and Br 4p. A shell may have gaps between its marks, so its centre is a mean and needn't be a level. Weight in a distant band can pull a mark far out, and the centre too.", "The shares of the highest filled and the lowest empty state are means over any states that are degenerate with them. Those within 0.3 eV can differ, since a flatter band nearby can outweigh that state.", "The rest of the states lies in shells that aren't named, such as most elements' outer s, or in no orbital, as between the atoms.", "These states are calculated without spin–orbit coupling, which would split Br 4p.", "The remaining notes are on the crystal's structure and ground state.", "In a crystal of molecules, the gap in r²SCAN+rVV10 was typically 35 to 45% narrower than by G₀W₀ in our tests."], "values": {"filled_shells": {"C 2p": {"electrons_per_atom": 3.1, "centre_eV": null, "lower_mark_eV": null, "upper_mark_eV": -0.8}, "H 1s": {"electrons_per_atom": 0.7, "centre_eV": -5.71, "lower_mark_eV": -9.9, "upper_mark_eV": -3.3}, "Br 4p": {"electrons_per_atom": 5.1, "centre_eV": -2.26, "lower_mark_eV": -5.5, "upper_mark_eV": -0.7}}, "shares_within_0.3_eV_of_the_valence_band_top_percent": {"C 2p": 53, "Br 4p": 46, "the rest": 1}, "shares_within_0.3_eV_of_the_conduction_band_bottom_percent": {"C 2p": 86, "Br 4p": 3, "H 1s": 1, "the rest": 10}, "shares_of_the_highest_filled_state_percent": {"C 2p": 51, "Br 4p": 49}, "shares_of_the_lowest_empty_state_percent": {"C 2p": 79, "Br 4p": 5, "H 1s": 3, "the rest": 13}}, "structure": {"cell": {"a": 3.932, "b": 5.664, "c": 14.445, "beta": 98.88}, "sites": [["C", "4e", 0.0022, 0.0695, 0.0929], ["C", "4e", 0.1514, 0.6415, 0.5717], ["C", "4e", 0.1512, 0.7131, 0.4798], ["H", "4e", 0.003, 0.1232, 0.1649], ["H", "4e", 0.2689, 0.622, 0.9638], ["Br", "4e", 0.3626, 0.6616, 0.1708]], "relaxed_in": "r²SCAN+rVV10", "starting_structure": "a measured one from the Crystallography Open Database"}, "ground_state": {"method": "r²SCAN+rVV10", "program": "our DFT code", "energy_above_hull_meV_per_atom": 175, "magnetic_order": "none"}, "notes_on_the_results": {"notes": ["Part of C 2p lies far down, among the s bands, which pull its lower mark down to −11.8 eV, and can pull its centre too, which comes out at −5.17 eV, so neither is given as a value."]}, "run_times": {"this_property": ["Our DFT code, r²SCAN+rVV10 single point with density of states (24 atoms, 105 k-points, 560-point k-mesh for the density of states): 30 s on 16 vCPUs (AMD EPYC)."]}}